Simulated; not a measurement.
{"compound": "Ba(C5Me5)2(C4H10O)", "formula": "C24H40BaO", "g_per_mol": 481.9, "ligands_with_charges_guessed_from_their_bond_lengths": {"C5Me5": "Cc1c(C)c(C)[c-](C)c1C, bound by 5 C in the start", "C4H10O": "CCOCC, bound by 1 O in the start"}, "crystal": "This packing is hypothetical. The start is the measured structure of Sr(C5Me5)2(C4H10O) (at 150 K, Blom et al., 2015, doi:10.1021/acs.inorgchem.5b01643; COD 4344097), with its Sr replaced by Ba. A real crystal of the compound, if there is one, may pack or join in another way, which would probably make it less volatile. Some of its sites were disordered, and only one of each was kept. As it's used here, it's in P2_12_12_1 and is made of molecules, with 4 C24H40BaO in a primitive cell.", "method": "Plane-wave PAW DFT in VASP 6.6.1, at 520 eV, without spin–orbit coupling. rev-vdW-DF2 relaxed the crystal, with its cell and in its starting symmetry unless a mode at Γ proved clearly unstable, and the free molecule. r²SCAN-D4, r²SCAN+rVV10 and, in all but the dearest crystals, PBE0-D4 are single points on those structures. The compound is taken to stay this crystal and to evaporate whole: melting, other crystal forms, the loss of a ligand and decomposition weren't calculated, so a value doesn't show that it can be sublimed. Each molecule is in a cube that keeps it over 9 Å from its images, with a dipole correction. The crystal's k-mesh is 2×1×1 for its energies, in a primitive cell of 8.4×15.3×18.8 Å, and repeats over at least 10.5 Å for its relaxation. PBE0's exact exchange is cut off at 7 Å in both phases. No larger or smaller molecule was tried in the vapour. Its vibrations weren't calculated, so it has no vapour pressure, and the crystal's stability is untested.", "known_errors": ["In a check against measurements, rev-vdW-DF2 met our marks for enthalpies and temperatures, but missed our mark for changes between like compounds. They're mostly halides, carbonyls, cyclopentadienyls and β-diketonates, with no amide or alkoxide. Some vibrations, single points and gases' shapes were redone after its first scores.", "On 69 measured crystals the enthalpy's mean error was 13% in rev-vdW-DF2, 13% in r²SCAN-D4, 19% in r²SCAN+rVV10 and 11% in PBE0-D4, with biases of +8%, +3%, +17% and +3%. Part of that is the measurements', as two of one compound differ by 13% on average, in the 39 that have several. In rev-vdW-DF2 the change between 92 like pairs was off by 14 kJ/mol (81% of its mean size), with the right sign in 40 of the 53 changes of 10 kJ/mol or more.", "On 29, the kelvins at which a measured pressure is reached were off by 8%, 12%, 8% and 12%, in that order of methods, and the pressures by a mean 1.0, 1.6, 1.0 and 1.7 powers of ten. For the 16 metal-organics, hypothetical packings included, log10 of the calculated pressure over the measured one averaged +1.2, +1.9, +0.1 and +2.4, and 9 M(acac)3's entropies of sublimation were 12 to 20% too high, which r²SCAN+rVV10's high enthalpies offset.", "Hypothetical packings were off by 24% in 25 enthalpies and 15% in 6 temperatures, in rev-vdW-DF2. The worst temperature, ZrBr4's, was off by -44%.", "A second DFT program, our DFT code, repeated 44 early crystals' static energies on the same structures. It differed by a mean 1.5% in r²SCAN+rVV10, but was always lower in rev-vdW-DF2: by 4 to 7% for compounds with carbon, and by up to 18% for halides.", "In small crystals, 680 eV (six tested) or finer grids (five) moved the static energies by 0.6% at most. Another 3 Å on the least vacuum and the mesh's least repeat (eleven) moved them by up to 0.3%, or 2% in SbI3. A larger cell for the vibrations moved six crystals' entropies by up to 1.6%, and their lowest optical modes by up to 7%, but in 39 whose first cell had forces of over 0.04 eV/Å it moved the entropy by up to 6%, and in 17 of those a low mode by 10 to 58%. ", "For a random 30 early molecules of over 35 atoms, a longer search of the gas's shapes, from another seed, gained at most 0.6 kJ/mol (0.3% of the static energy). "], "spin": {"net_unpaired_electrons": "0", "about": "No other spin of the crystal's own molecule was calculated."}, "sublimation": [{"change": "Ba(C5Me5)2(C4H10O), crystal → Ba(C5Me5)2(C4H10O), gas", "static_energy_kJ_per_mol": {"rev-vdW-DF2": 150.8, "r²SCAN-D4": 132.9, "r²SCAN+rVV10": 154.3, "PBE0-D4": 126.7, "range": "27.6 kJ/mol, 20% of their mean size"}, "enthalpy_at_298_K_kJ_per_mol_guessed_as_2RT_less": {"rev-vdW-DF2": 145.9, "r²SCAN-D4": 127.9, "r²SCAN+rVV10": 149.3, "PBE0-D4": 121.8, "range": "27.5 kJ/mol, 20% of their mean size"}}], "parts_of_the_first_static_energy_kJ_per_mol": {"parting_the_rigid_molecules_in_rev-vdW-DF2": 161.4, "their_relaxing_in_the_gas_in_rev-vdW-DF2": -10.6, "the_D4_term_of_r²SCAN-D4": 81.9, "the_D4_term_of_PBE0-D4": 131.1}, "in_rev-vdW-DF2": {"mean_bonds_Å": {"relaxed_crystal": {"Ba–O": 2.775, "Ba–C": 2.963}, "gas": {"Ba–O": 2.809, "Ba–C": 2.964}}, "crystal": {"density_g_per_cm3": 1.331, "short_contacts_between_molecules_Å": {"C···H": 2.42, "H···H": 2.1, "C···C": 3.43}, "space_group": "P2_12_12_1", "hall_symbol": "P 2ac 2ab", "cell_Å_and_degrees": [8.362, 15.327, 18.76, 90.0, 90.0, 90.0], "fractional_sites": "Ba 0.8559 0.5064 0.8759; O 0.8193 0.6780 0.8317; C 0.1032 0.6808 0.8508; C 0.5518 0.6569 0.7902; C 0.7694 0.2663 0.8339; C 0.6809 0.4085 0.7132; C 0.1359 0.2960 0.8755; C 0.9871 0.5223 0.6826; C 0.2685 0.4556 0.7885; C 0.5063 0.5922 0.9891; C 0.8458 0.6822 0.0241; C 0.5534 0.3882 0.9928; C 0.0945 0.5320 0.0560; C 0.9194 0.3500 0.0404; C 0.9546 0.7360 0.8408; C 0.6746 0.7236 0.8136; C 0.8774 0.3361 0.8045; C 0.8399 0.3968 0.7491; C 0.0394 0.3507 0.8251; C 0.9779 0.4491 0.7359; C 0.1008 0.4208 0.7833; C 0.6619 0.5465 0.0029; C 0.8114 0.5864 0.0190; C 0.6830 0.4541 0.0058; C 0.9249 0.5188 0.0319; C 0.8453 0.4370 0.0245; H 0.1039 0.6455 0.9023; H 0.2092 0.7232 0.8509; H 0.1171 0.6339 0.8066; H 0.5953 0.6199 0.7437; H 0.5227 0.6110 0.8337; H 0.4396 0.6892 0.7748; H 0.7829 0.2030 0.8059; H 0.6418 0.2844 0.8303; H 0.7945 0.2528 0.8906; H 0.6947 0.4265 0.6565; H 0.6063 0.4609 0.7372; H 0.6076 0.3487 0.7156; H 0.2199 0.3350 0.9079; H 0.2097 0.2468 0.8472; H 0.0596 0.2592 0.9126; H 0.9378 0.5850 0.7026; H 0.9192 0.5069 0.6338; H 0.1117 0.5356 0.6665; H 0.3584 0.4027 0.7869; H 0.2917 0.4918 0.8388; H 0.2963 0.5006 0.7444; H 0.4283 0.5550 0.9525; H 0.4359 0.6012 0.0386; H 0.5234 0.6576 0.9658; H 0.8561 0.7043 0.0801; H 0.9599 0.7001 0.9983; H 0.7514 0.7221 0.9990; H 0.6024 0.3231 0.9811; H 0.4758 0.4062 0.9473; H 0.4725 0.3808 0.0393; H 0.1750 0.4794 0.0377; H 0.1049 0.5338 0.1150; H 0.1447 0.5942 0.0365; H 0.0453 0.3466 0.0229; H 0.8551 0.2958 0.0144; H 0.9194 0.3356 0.0983; H 0.9331 0.7787 0.8873; H 0.9658 0.7774 0.7930; H 0.7013 0.7705 0.7704; H 0.6329 0.7615 0.8604"}, "gas": {"Ba(C5Me5)2(C4H10O)": {"search": "The learned potential OrbMol-v2 relaxed 40 shaken starts, with any groups turned, and no other isomer tried. DFT relaxed the shape that it has in the crystal's start, and the potential's lowest. They ended within 0.3 kJ/mol. One ring was then turned halfway to its next atom and it was relaxed again, which gained under 0.3 kJ/mol, if anything.", "ligand_atoms_at_bonding_distance": "Ba has 10 C and 1 O", "dipole_D": 6.15, "structure_Å": "Ba 0.039 -0.012 0.001; O 2.720 -0.847 0.060; C 1.899 -2.878 1.022; C 3.237 1.279 -0.908; C -2.857 1.424 -2.132; C -0.013 1.789 -3.425; C -3.206 -1.672 -1.325; C 1.436 -1.109 -3.481; C -0.560 -3.198 -2.187; C -3.244 0.476 1.996; C -1.742 3.213 1.215; C -1.165 -1.422 3.398; C 1.266 2.979 2.203; C 1.669 0.142 3.550; C 3.136 -2.117 0.589; C 3.804 -0.045 -0.435; C -1.824 0.341 -2.258; C -0.539 0.500 -2.859; C -1.979 -1.030 -1.906; C 0.099 -0.775 -2.881; C -0.789 -1.717 -2.286; C -1.785 0.783 2.178; C -1.120 1.995 1.837; C -0.843 -0.070 2.828; C 0.233 1.890 2.274; C 0.405 0.618 2.892; H 1.347 -2.323 1.798; H 2.182 -3.850 1.453; H 1.237 -3.078 0.164; H 2.499 1.125 -1.713; H 2.771 1.829 -0.075; H 4.038 1.912 -1.315; H -3.598 1.199 -1.349; H -3.422 1.568 -3.073; H -2.409 2.403 -1.886; H 1.053 1.720 -3.692; H -0.119 2.639 -2.724; H -0.550 2.087 -4.344; H -2.962 -2.459 -0.590; H -3.827 -2.158 -2.102; H -3.851 -0.940 -0.815; H 2.060 -1.729 -2.810; H 2.017 -0.205 -3.722; H 1.336 -1.678 -4.424; H -0.996 -3.745 -3.045; H -1.017 -3.636 -1.282; H 0.514 -3.450 -2.174; H -3.421 -0.587 1.757; H -3.828 0.690 2.912; H -3.694 1.072 1.187; H -2.007 3.974 1.972; H -1.064 3.713 0.500; H -2.667 2.970 0.670; H -1.813 -1.352 4.292; H -0.260 -1.967 3.710; H -1.706 -2.071 2.683; H 2.293 2.576 2.236; H 1.184 3.687 3.050; H 1.175 3.587 1.286; H 2.561 0.289 2.912; H 1.625 -0.929 3.802; H 1.872 0.679 4.495; H 3.820 -1.946 1.443; H 3.693 -2.669 -0.192; H 4.304 -0.584 -1.262; H 4.544 0.104 0.375"}}}, "run_times": ["r²SCAN single point on a molecule, to choose its spin, in VASP (66 atoms): 71 s on 16 vCPUs (Intel Xeon).", "rev-vdW-DF2 relaxation of a crystal and its cell in VASP (264 atoms): 5,598 s on 32 vCPUs (AMD EPYC).", "single points on a crystal, up to r²SCAN+rVV10, in VASP (264 atoms): 992 s on 32 vCPUs (Intel Xeon).", "single points on a crystal, up to PBE0, in VASP (264 atoms): 3,051 s on 32 vCPUs (AMD EPYC).", "rev-vdW-DF2 single point on a molecule in its crystal's shape, in VASP (66 atoms): 154 s on 16 vCPUs (AMD EPYC).", "a search of a molecule's shapes, with the learned potential OrbMol-v2 (66 atoms): 300 s on 8 vCPUs (Intel Xeon).", "rev-vdW-DF2 relaxation of a molecule in VASP, 3 runs (66 atoms): 1,418 to 2,282 s each on 16 vCPUs (AMD EPYC, Intel Xeon).", "single points on a molecule, up to r²SCAN+rVV10, in VASP (66 atoms): 508 s on 16 vCPUs (AMD EPYC).", "single points on a molecule, up to PBE0, in VASP (66 atoms): 662 s on 16 vCPUs (AMD EPYC)."]}